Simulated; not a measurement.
{"formula": "Ba5Fe4S11", "space_group": "Pmn2_1", "property": "a calculation that gave no result", "of": {"calculation": "a slab", "settings": {"faces": 3, "most_electrons": 3000, "hybrid_electrons": 1650, "states": true, "thickness": 12, "hybrid": true}, "face": "(0 0 1)", "cut": "2 of 2"}, "method": {"name": "a slab, for the crystal as relaxed in r²SCAN+rVV10", "program": "dft"}, "notes": ["The remaining notes are on the crystal's structure and ground state.", "Without a U, the gap in r²SCAN+rVV10 of a compound with moments on an open d shell can be several times too narrow.", "r²SCAN+rVV10 can choose the wrong magnetic order, or give one to a crystal that really has none."], "caution": "The crystal's structure or ground state is in some doubt; see the notes after the results.", "structure": {"cell": {"a": 16.023, "b": 7.24, "c": 8.852}, "sites": [["Ba", "2a", 0, 0.0283, 0], ["Ba", "4b", 0.1729, 0.5253, 0.241], ["Ba", "4b", 0.196, 0.9792, 0.6231], ["Fe", "2a", 0, 0.0448, 0.3853], ["Fe", "2a", 0, 0.385, 0.546], ["Fe", "4b", 0.117, 0.523, 0.8508], ["S", "2a", 0, 0.0892, 0.6383], ["S", "2a", 0, 0.3389, 0.2976], ["S", "2a", 0, 0.5817, 0.9752], ["S", "4b", 0.1174, 0.9345, 0.2904], ["S", "4b", 0.1184, 0.5402, 0.5957], ["S", "4b", 0.1726, 0.2555, 0.9292], ["S", "4b", 0.2023, 0.7473, 0.9232]], "relaxed_in": "r²SCAN+rVV10", "starting_structure": "a measured one from the Crystallography Open Database"}, "ground_state": {"method": "r²SCAN+rVV10", "program": "dft", "energy_above_hull_meV_per_atom": 0, "magnetic_order": "antiferromagnetic"}, "notes_on_the_results": {"notes": ["The slab of (0 0 1) gave no values. A run needed more time or memory than it was given.", "The remaining notes are on the crystal's structure and ground state.", "A non-collinear magnetic order, of which none was calculated, is likely to be lower.", "In its magnetic order, a distortion shifts atoms by up to 0.03 Å, which is averaged out in the structure that is given."]}, "run_times": {"this_calculation": ["The learned potential PET-OMat, first guess at the structure, which DFT may not use (80 atoms): 20 s on 4 vCPUs (AMD EPYC).", "The learned potential PET-OMat, screening and relaxations of candidate slabs, 6 runs: from 9 s (at most 96 atoms) to 13 min (at most 200 atoms, 8 faces) on 16 vCPUs, summing to 24 min.", "r²SCAN+rVV10 relaxation in a fixed cell, 2 runs (80 atoms, 4 k-points, spin-polarised, cell with vacuum): 1.7 min (7 steps) and 1.7 min (6 steps) on 16 vCPUs (AMD EPYC).", "r²SCAN+rVV10 relaxation in a fixed cell, 3 runs (160 atoms, spin-polarised, cell with vacuum): from 3.6 min (6 k-points, 5 steps) to 4.4 min (6 k-points, 7 steps) on 32 vCPUs (AMD EPYC), summing to 12 min.", "r²SCAN+rVV10 single point, 11 runs (spin-polarised): from 59 s (80 atoms, 4 k-points, cell with vacuum) to 7.6 min (160 atoms, 4 k-points, cell with vacuum) on 16 vCPUs (AMD EPYC), summing to 31 min.", "r²SCAN+rVV10 single point, 3 runs (240 atoms, spin-polarised, cell with vacuum): from 6.3 min (3 k-points) to 10 min (4 k-points) on 32 vCPUs, summing to 24 min.", "r²SCAN+rVV10 single point with band energies, 3 runs (spin-polarised): from 63 s (80 atoms, 9 k-points, bands at 1 k-point) to 19 min (160 atoms, 8 k-points, bands at 14 k-points, cell with vacuum) on 16 vCPUs (AMD EPYC), summing to 39 min.", "HSE06 single point (80 atoms, 2 k-points, spin-polarised): 1.9 min on 32 vCPUs (AMD EPYC).", "HSE06 single point, 2 runs (80 atoms, 4 k-points, spin-polarised, cell with vacuum): 16 to 17 min each on 16 vCPUs (AMD EPYC).", "r²SCAN+rVV10 single point, out of memory, 3 runs (240 atoms, spin-polarised, cell with vacuum): from 22 s to 24 s (both of those: 16 k-points) on 16 vCPUs, summing to 68 s.", "Together these used 55 vCPU-hours."]}}